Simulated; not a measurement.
{"formula": "RbHgSbCl6", "space_group": "P312", "property": "band gap", "method": {"name": "HSE06, without phonons or spin–orbit coupling, but for the values that name the coupling", "program": "dft", "known_error": "In our tests on 31 oxides and halides of Zn, Cd, Ga, In, Ge, Sn or Sb, HSE06's gap was nearly always narrower than the measured one, by 0.55 eV on average."}, "notes": ["HSE06's band edges were sought on its k-mesh, at points where the ground state's bands lie at or near their edges, and where its own levels pointed to a narrower gap. So a place that symmetry doesn't fix is usually taken from those bands, and is only rough.", "The change that spin–orbit coupling makes to the gap is from HSE06 made self-consistent with it.", "Coordinates of k are in the reciprocal axes of the conventional cell."], "values": {"band_gap_eV": 3.4, "gap_type": "indirect", "valence_top_at": "near k = (0.67, −0.33, 0.26)", "conduction_bottom_at": "Γ", "least_direct_gap_eV": 3.71, "least_direct_gap_at": "Γ", "band_gap_with_spin_orbit_eV": 3.4, "least_direct_gap_with_spin_orbit_eV": 3.7}, "structure": {"cell": {"a": 6.952, "c": 6.894}, "sites": [["Rb", "1a", 0, 0, 0], ["Hg", "1d", "1/3", "2/3", 0.5], ["Sb", "1f", "2/3", "1/3", 0.5], ["Cl", "6l", 0.377, 0.0013, 0.2762]], "relaxed_in": "r²SCAN+rVV10", "starting_structure": "a calculated one from the Alexandria database"}, "ground_state": {"method": "r²SCAN+rVV10", "program": "dft", "energy_above_hull_meV_per_atom": 61, "band_gap_eV": 2.68, "band_gap_with_spin_orbit_eV": 2.68, "magnetic_order": "none"}, "run_times": {"this_property": ["HSE06 single point with band energies, 2 runs (9 atoms): 23 s (3×3×3 k-mesh, bands at 2 k-points) and 46 s (4×4×4 k-mesh, bands at 3 k-points) on 16 vCPUs (Intel Xeon).", "HSE06+SOC single point with band energies (9 atoms, 3×3×3 k-mesh, bands at 2 k-points): 3.5 min on 16 vCPUs (Intel Xeon).", "Together these used 75 vCPU-minutes."]}}